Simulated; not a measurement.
{"property": "capture of carriers at a defect's level", "host": "crystalline InGaZnO₄, with Ga and Zn ordered in rows", "formula": "InGaZnO4", "space_group": "P2/m", "defect": "a vacancy of Ga next to an interstitial H", "symbol": "v_Ga–H_i", "level": "(0/-1)", "method": "Every value is calculated by DFT, and not measured, in our plane-wave PAW DFT code. Each is under its method's name: the screened hybrid HSE06; DD-r²SCAN, which is r²SCAN with a share of 1/ε∞ = 0.247 of unscreened exact exchange; the middle-range hybrid HISS; or plain r²SCAN, whose gap is too narrow. The cell has 168 sites, on r²SCAN's lattice, with one mean-value k-point and smooth cutoffs centred on 510 eV (HSE06 and HISS) and 540 eV (DD-r²SCAN and r²SCAN). Each charge's start came from a search of many sites, shapes and spins in r²SCAN and HSE06, on an earlier build. HSE06 relaxed those starts. To find two states that a downhill path joins, one charge's structure is then given the other charge and relaxed. Each method relaxed both states at those spins, and followed each along the line through the minima, with closed shells kept unpolarised. Lower electronic states were searched for at both minima's structures, and not at the other points. The points take a looser SCF tolerance than the default, which moved a test's energy by under 0.2 meV. Where the carrier leaves its orbital on the defect, the difference of the two curves is extended as a straight line. Levels have Kumagai and Oba's correction (Phys. Rev. B 89, 195205), and count from that method's own band edges. The ions beyond the cell are added, as a second vibration that a point charge displaces, to the relaxation energies, Huang–Rhys factors, light, barriers and cross-sections. Cross-sections follow Alkauskas, Yan and Van de Walle (Phys. Rev. B 90, 075202), on each method's anharmonic curves. All take HSE06's electron–phonon coupling with the bands within 26 meV of the edge, uncorrected for the cell's charge, and a point charge's Sommerfeld factor at HSE06's harmonic mean mass. That analysis is by our own code. There is no spin–orbit coupling, dispersion term, vibrational entropy or narrowing of the gap by vibrations.", "lab_check": {"result": "This kind missed most of the marks that were set before it was compared with measurements. Only its levels passed. The figures are HSE06's, mostly for Si, Ge and GaN, and no gate oxide or silicon nitride was checked.", "levels": "Passed in HSE06 and DD-r²SCAN, and missed in the other two. 55 of 57 were found, and missed by 0.13 eV on average (10% of the gap), and by up to 0.67. DD-r²SCAN's missed by 0.13, HISS's by 0.18 and r²SCAN's by 0.28. Differences within a host missed by 0.14 eV, which is 90% of their mean size, though those over 0.2 eV had the right sign in 93% of pairs. The only three in oxides (Ga₂O₃ and ZnO) were all about 0.4 eV too shallow (34 to 71% of their depth). HSE06's gaps of GaN and AlN are 8% too narrow, and the other hybrids' 5 to 16% too wide. Oxides' gaps may be further off.", "relaxation_energies": "Missed. 20 were too large by 0.17 eV on average (53% of the measured mean), as an offset and not a factor, and the other hybrids' were larger still. In GaN about 0.07 eV of that comes from how the measured ones are defined. Changes within a host were good to 28%, and those over 0.1 eV had the right sign in 96% of pairs. Ten phonon energies were 37% too low, largely as they leave out the ions beyond the cell.", "light": "Missed. All 16 energies were too low, by 0.45 eV on average (17%; DD-r²SCAN's missed by 12% and HISS's by 11%) and by up to 1.3 in ZnO, though changes over 0.2 eV within a host all had the right sign. Ten widths in GaN were within 11% on average, but their order was unreliable.", "cross_sections": "Missed badly. 30 of 44 got a value. The 16 that release under three times their relaxation energy were off by a median factor of 10, and by up to 10⁵. The other 14 were off by a median factor of about 6,000, and by up to 10¹⁰ or more, nearly all too low, as were all 7 at attractive centres.", "barriers": "Missed. The cross-sections' own had a value for only 11, which missed by 0.02 eV on average, or as much as their size. Of the 16 classical barriers on the curves, 8 were under 0.1 eV, and the rest were 0.12 to 2.3 eV. So a high barrier or a small cross-section here doesn't show that the real capture is slow."}, "known_error": "A random sample, of 69 levels of 25 defects, was repeated in HSE06 in a cell about twice as large, at one k-point. In gaps over 2 eV the levels moved by 0.3% of the gap on average, the relaxation energies by 1.5% of their mean and the barriers by 5% of theirs. In narrower gaps those were 1.3%, 7% and 27%, the last mostly in a few cases. Cross-sections typically moved under twofold, but at worst by over 10⁵ (in Ge). By the later, fuller set of those repeats, about one in nine distances between the minima, and one in seven Huang–Rhys factors, moved by 10% or more. Searching 26 crossings in all coordinates changed their barriers by about 20% of their mean, and lowered 5 by over 0.1 eV. In a small cell, VASP's HSE06 repeated 172 sums of the two relaxation energies to 0.3% of their mean in the wider gaps, and to 0.5% in the narrower. In one more it ended in another electronic state, and was 55% higher. A barrier that rests on an extended curve is rough. Searching 61 defects again, with three times the random moves, found a lower state at 7 of their 183 stable charges (4%).", "definitions": "Q is the mass-weighted distance along the straight line from the higher charge's minimum (x = 0) to the lower's (x = 1). A charge's relaxation energy is its energy at the other's structure above its own minimum. Its phonon energy is from the cell's curvature along Q about that minimum, and its Huang–Rhys factor counts the phonons in its relaxation. A barrier on the curves is the least classical energy at which the two states meet, with the carrier at its band's edge. Tunnelling or a crossing off the line can make a real activation energy far lower, and a repulsive centre's field adds to it. Marcus's is (released − λ)²/4λ, for the mean relaxation energy λ, where the two are within twofold. A capture is inverted if it releases more than the final charge's relaxation energy. Light's energies are vertical ones, between the level and that band's edge. They're given where they lie in the gap and both charges keep the carrier on the defect, and don't show that it glows. A width is at half height, for a Gaussian. It takes one vibration along the line for all those in the cell, and so is narrower than they would give wherever soft and stiff ones both take part. A cross-section is for direct capture by many phonons alone, into one final structure, and is the coefficient over √(3kT/m), with the density-of-states mass. It leaves out capture through excited or hydrogen-like states, other vibrations, Auger capture and light, so a real one can be far larger. The carrier is taken to be in its band, though many oxides trap holes by themselves. A host's atom between the sites, with an empty site beside it, has sometimes just swung aside by about 1 Å, with its bonds whole. A small v is a vacancy.", "notes_with_values_in_HSE06_unless_they_name_another_method": ["Some of these results are doubtful; see the notes after them."], "band_gap_eV": {"HSE06": 3.02, "DD-r²SCAN": 4.08, "HISS": 4.04, "r²SCAN": 1.79}, "level_above_valence_band_eV": {"HSE06": -0.04, "DD-r²SCAN": 0.02, "HISS": -0.45, "r²SCAN": 0.09}, "distance_between_the_minima_u½Å": {"HSE06": 3.0, "DD-r²SCAN": 3.5, "HISS": 3.73, "r²SCAN": 0.86}, "longest_move_of_an_atom_Å": {"HSE06": 0.18, "DD-r²SCAN": 0.24, "HISS": 0.26, "r²SCAN": 0.04}, "part_of_each_relaxation_energy_from_ions_beyond_the_cell_eV": 0.26, "states": [{"charge": 0, "net_spin_μB": 0, "structure_in_HSE06": "One H lies between the sites, with 1 O at 0.97 Å. A 5-fold site of Ga is empty, 0.97 Å from the H.", "relaxation_energy_eV": {"HSE06": 0.68, "DD-r²SCAN": 0.79, "HISS": 0.78, "r²SCAN": 0.3}, "phonon_energy_meV": {"HSE06": 24, "DD-r²SCAN": 25, "HISS": 24, "r²SCAN": 23}, "Huang_Rhys_factor": {"HSE06": 21.0, "DD-r²SCAN": 25.0, "HISS": 25.0, "r²SCAN": 5.5}}, {"charge": -1, "net_spin_μB": 1, "structure_in_HSE06": "One H lies between the sites, with 1 O at 0.97 Å. A 5-fold site of Ga is empty, 0.96 Å from the H.", "relaxation_energy_eV": {"HSE06": 0.64, "DD-r²SCAN": 0.92, "HISS": 1.1, "r²SCAN": 0.33}, "phonon_energy_meV": {"HSE06": 24, "DD-r²SCAN": 24, "HISS": 24, "r²SCAN": 27}, "Huang_Rhys_factor": {"HSE06": 20.0, "DD-r²SCAN": 31.0, "HISS": 39.0, "r²SCAN": 6.1}}], "electron_capture": {"reaction": "v_Ga–H_i(0) + e⁻ → v_Ga–H_i(-1)", "centre": "neutral", "energy_released_eV": {"HSE06": 3.06, "DD-r²SCAN": 4.07, "HISS": 4.49, "r²SCAN": 1.7}, "barrier_rests_on_an_extended_curve_in": "HISS", "barrier_on_the_curves_eV": {"HSE06": "over 2.5", "DD-r²SCAN": "not found, as the level stops moving", "HISS": "over 2.5"}, "Marcus's_barrier_eV": {"HSE06": 2.18, "DD-r²SCAN": "over 2.5", "HISS": "over 2.5", "r²SCAN": 1.52}, "emitted_light_eV": {"HSE06": 2.42, "DD-r²SCAN": 3.15, "HISS": 3.39, "r²SCAN": 1.37}, "its_width_at_0_K_eV": {"HSE06": 0.33, "r²SCAN": 0.34}, "doubts_on_the_cross_section": "In HSE06 the capture releases over three times its relaxation energy, where one vibration gives far too little, and other routes usually take over.", "direct_multiphonon_cross_section_at_300_K_cm²": {"HSE06": "under 1e-24", "HISS": "under 1e-24", "r²SCAN": "under 1e-24"}, "in_HSE06": {"coupling_eV_per_u½Å": 0.0049, "coupling_taken_at": "v_Ga–H_i(0)", "Sommerfeld_factor_at_300_K": 1.0}}, "hole_capture": {"reaction": "v_Ga–H_i(-1) + h⁺ → v_Ga–H_i(0)", "centre": "attractive", "energy_released_eV": {"HSE06": -0.04, "DD-r²SCAN": 0.02, "HISS": -0.45, "r²SCAN": 0.09}, "barrier_on_the_curves_eV": {"r²SCAN": 0.04}, "Marcus's_barrier_eV": {"HSE06": 0.19, "DD-r²SCAN": 0.2, "HISS": 0.51, "r²SCAN": 0.04}, "absorbed_light_that_frees_the_carrier_eV": {"HSE06": 0.6, "DD-r²SCAN": 0.93, "HISS": 0.65, "r²SCAN": 0.42}, "doubts_on_the_cross_section": "An attractive centre often captures much faster through its hydrogen-like states.", "direct_multiphonon_cross_section_at_300_K_cm²": {"HSE06": 2.7e-18, "DD-r²SCAN": 2.1e-18, "HISS": 3.4e-24, "r²SCAN": 9.5e-16}, "its_range_among_the_hybrids_in_decades": 5.9, "in_HSE06": {"coupling_eV_per_u½Å": 0.0059, "coupling_taken_at": "v_Ga–H_i(0)", "Sommerfeld_factor_at_300_K": 18.0, "coefficient_at_300_K_cm³_per_s": 2.2e-11, "cross_section_cm²": {"150 K": 1.2e-20, "450 K": 1.8e-17}, "its_activation_energy_near_300_K_eV": 0.15}}, "agreement_between_methods": {"the_level_lies": {"outside the gap": "HSE06 and HISS", "in the gap's lower half": "DD-r²SCAN and r²SCAN"}, "the_lower_barrier_on_the_curves_is": {"the hole's": "HSE06, HISS and r²SCAN"}, "the_electron's_capture_is": {"inverted": "HSE06, DD-r²SCAN, HISS and r²SCAN"}, "the_hole's_capture_is": {"not inverted": "HSE06, DD-r²SCAN, HISS and r²SCAN"}, "range_of_λ_among_the_hybrids_as_percent_of_its_mean": 34}, "atoms_in_HSE06": {"orbital_that_takes_the_carrier": "By Löwdin's projections at x = 0.5 and one k-point, which can make like atoms differ, it has 22% on O4 (mostly p), 10% on O3 (mostly p), 6% on O5 (mostly p) and 5% on O8 (mostly p), and 10% on the half of the atoms that is furthest from the defect.", "bonds_and_near_distances_that_change_most_Å_from_0_to_-1": ["Zn4–O4 2.007 → 2.318", "O2–O4 3.279 → 3.099", "O5–O4 2.946 → 3.086", "Zn3–O9 1.996 → 2.121", "O5–O3 2.948 → 3.062", "Ga2–O6 2.289 → 2.176", "Zn5–O7 2.315 → 2.428", "Zn6–O4 1.930 → 2.004", "Ga3–O10 2.211 → 2.154"], "shortest_distances_between_a_vacancy's_neighbours_Å": ["O–O 2.84 → 2.86 (2.61 in the perfect crystal)", "O–O 2.99 → 3.00 (2.91 in the perfect crystal)", "O–O 2.95 → 3.06 (2.72 in the perfect crystal)", "O–O 2.95 → 3.09 (2.72 in the perfect crystal)", "O–O 3.28 → 3.10 (2.85 in the perfect crystal)", "O–O 3.28 → 3.23 (2.85 in the perfect crystal)"], "columns": "atom | place at x = 0, in Å from the defect's middle | move to x = 1, in Å | moments at x = 0 and 1, in μB | Bader charges likewise", "nearest_atoms": ["H1 | 0.42 0.24 0.06 | 0.01 -0.04 -0.01 | 0.00 0.00 | 0.64 0.63", "O1 | 1.18 0.68 -0.37 | 0.01 -0.02 0.01 | 0.00 0.00 | -1.30 -1.30", "O2 | -0.40 -0.23 2.01 | -0.03 0.02 0.00 | 0.00 0.02 | -1.28 -1.28", "O3 | -0.35 -2.37 -0.47 | -0.01 0.01 0.07 | 0.00 0.00 | -1.14 -1.31", "O4 | -2.23 0.88 -0.48 | 0.04 -0.01 0.18 | 0.00 0.76 | -1.14 -0.82", "O5 | -0.42 -0.25 -2.52 | 0.02 0.04 -0.06 | 0.00 0.01 | -1.22 -1.32", "Zn1 | 2.88 -0.28 0.04 | 0.00 -0.02 0.00 | 0.00 0.00 | 1.36 1.36", "Zn2 | 1.21 2.64 0.05 | 0.01 -0.02 0.00 | 0.00 0.00 | 1.36 1.36", "Ga1 | 1.18 0.68 -2.51 | 0.01 -0.01 -0.02 | 0.00 0.00 | 2.00 1.99", "Zn3 | -0.43 -2.19 -2.48 | 0.00 0.04 0.05 | 0.00 0.00 | 1.43 1.37", "Zn4 | -2.11 0.71 -2.48 | 0.02 -0.05 -0.13 | 0.00 0.03 | 1.43 1.36", "Zn5 | -2.08 -3.10 -0.02 | 0.02 0.00 0.04 | 0.00 0.00 | 1.38 1.35", "Zn6 | -3.72 -0.26 -0.03 | -0.06 -0.04 0.04 | 0.00 0.01 | 1.38 1.36", "Ga2 | -2.10 2.66 -0.04 | 0.01 0.07 0.04 | 0.00 0.01 | 1.98 1.99", "O6 | -2.05 2.69 -2.33 | -0.01 -0.10 0.15 | 0.00 0.08 | -1.30 -1.30", "O7 | -2.20 -3.17 -2.33 | -0.02 0.00 -0.07 | 0.00 0.00 | -1.30 -1.35", "O8 | -2.16 0.69 -4.47 | -0.02 0.01 -0.12 | 0.00 0.01 | -1.23 -1.31", "O9 | -0.48 -2.23 -4.47 | 0.00 -0.01 -0.07 | 0.00 0.00 | -1.23 -1.29", "Ga3 | -0.49 -0.30 -11.14 | 0.00 0.01 0.02 | 0.00 0.00 | 1.99 1.99", "O10 | -0.51 -0.30 -8.93 | 0.00 0.00 -0.03 | 0.00 0.00 | -1.33 -1.33"]}, "curves_in_HSE06": {"columns": "x | Q in u½Å | the cell's energy in eV above its own minimum, of v_Ga–H_i(0) | of v_Ga–H_i(-1). Brackets mark a point that the curve leaves out, as one charge's electrons are changing their state there or before it, and a dash one that wasn't obtained.", "points": ["-1.47 | -4.40 | 2.671 | 3.558", "-1.17 | -3.52 | 1.459 | 2.202", "-0.85 | -2.55 | 0.652 | 1.259", "-0.52 | -1.56 | 0.209 | 0.711", "0.00 | 0.00 | 0.000 | 0.382", "0.25 | 0.75 | 0.034 | 0.279", "0.50 | 1.50 | 0.123 | 0.138", "0.75 | 2.25 | 0.253 | 0.036", "1.00 | 3.00 | 0.417 | 0.000", "1.50 | 4.49 | 0.834 | 0.154", "1.98 | 5.92 | (1.357) | 0.609", "2.47 | 7.39 | (2.081) | 1.405", "2.98 | 8.93 | – | 2.602"]}, "host_crystal": {"primitive_cell_Å": ["6.6346 0.0248 0.0275", "-1.6479 2.8543 0.0000", "1.6985 0.9806 8.6074"], "supercell_matrix": [[-2, -3, 1], [0, 3, -1], [-1, -3, -1]], "nearest_image_Å": 13.2, "means_over_directions_in_r²SCAN": {"optical_permittivity": 4.05, "static_permittivity": 11.9, "mean_longitudinal_optical_phonon_meV": 70}, "masses_of_one_band_and_valley_in_HSE06": {"electron": {"density_of_states": 0.25, "harmonic_mean": 0.25}, "hole": {"density_of_states": 2.1, "harmonic_mean": 1.7}}}, "notes_on_the_results": {"notes_with_values_in_HSE06_unless_they_name_another_method": ["This v_Ga–H_i(0) lies 1.26 eV above the lowest that was found at that charge, and so is metastable. The level between the two charges' lowest states is at 1.22 eV from the valence band's edge.", "v_Ga–H_i(0) is never the lowest charge (a negative U), by at least 0.12 eV: +1 and -2 are equal at 1.31 eV from the valence band's edge.", "At its own structure v_Ga–H_i(0) has a lower electronic state than the one whose values are given: by 0.69 eV in HSE06 (net spin 2 μB), 0.96 eV in DD-r²SCAN (net spin 2 μB), 1.13 eV in HISS (net spin 2 μB) and 0.18 eV in r²SCAN (net spin 2 μB).", "At the other charge's structure v_Ga–H_i(0) has a lower electronic state than the one whose values are given: by 0.98 eV in HSE06 (net spin 2 μB), 1.47 eV in DD-r²SCAN (net spin 2 μB), 1.68 eV in HISS (net spin 0 μB) and 0.17 eV in r²SCAN (net spin 2 μB).", "v_Ga–H_i(-1) is never the lowest charge (a negative U), by at least 0.02 eV: +1 and -2 are equal at 1.31 eV from the valence band's edge.", "In HSE06 and HISS the level lies outside the gap, so one of the two charges would give up its carrier to a band.", "In DD-r²SCAN the level stops moving along the line before it reaches the conduction band. An excited state, which an extended curve may follow, or other motions could still take it there, so this doesn't show that electrons are captured slowly.", "In DD-r²SCAN and HISS the curves leave out one or more points at or between the minima, from where the energy or slope breaks from their trend, so barriers beyond that are less sure."]}, "run_times": ["HSE06 relaxation and search for lower electronic states in our DFT code (168 atoms): 26 s on one H100.", "HSE06 relaxation and search for lower electronic states in our DFT code, 3 runs (168 atoms): 39 to 48 s each on one H200.", "HSE06 in our DFT code: both charges' relaxations, the points of both curves, and the searches for lower electronic states (168 atoms): 264 s on one H200.", "HSE06 relaxation of the perfect supercell, and band edges in the primitive cell, in our DFT code (168 atoms): 20 s on one H200.", "HSE06 electron–phonon couplings with the band edges in our DFT code (168 atoms): 72 s on one H200.", "DD-r²SCAN in our DFT code: both charges' relaxations, the points of both curves, and the searches for lower electronic states (168 atoms): 397 s on one H200.", "DD-r²SCAN relaxation of the perfect supercell, and band edges in the primitive cell, in our DFT code (168 atoms): 27 s on one H200.", "HISS in our DFT code: both charges' relaxations, the points of both curves, and the searches for lower electronic states (168 atoms): 451 s on one H200.", "HISS relaxation of the perfect supercell, and band edges in the primitive cell, in our DFT code (168 atoms): 41 s on one H200.", "r²SCAN in our DFT code: both charges' relaxations, the points of both curves, and the searches for lower electronic states (168 atoms): 982 s on 32 vCPUs (AMD EPYC).", "r²SCAN relaxation of the perfect supercell, and band edges in the primitive cell, in our DFT code (168 atoms): 18 s on 32 vCPUs (AMD EPYC)."]}